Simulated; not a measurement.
{"material": "amorphous As₂₉Ge₂₈S₃₀Se₁₃", "family": "infrared chalcogenide glasses", "design": {"base": "As", "second": "Ge", "second_percent": 28, "third": "S", "third_percent": 30, "fourth": "Se", "fourth_percent": 13}, "nominal_atomic_percent": {"As": 29.0, "Ge": 28.0, "S": 30.0, "Se": 13.0}, "method": "One cell of this glass, which learned potentials quenched from the melt and DFT then relaxed. One cell's values scatter about the glass's. The melts were cooled under a load, which was chosen to bring six trial glasses near their measured densities. So fast a quench leaves more disorder than a real glass has, and the composition may really crystallise or unmix. VASP then calculated the cells in r²SCAN+rVV10 at one k-point, without spin. A cell counts as relaxed if no force is over 0.15 eV/Å. A learned potential proposes how the ions follow a strain or a field, and directions in which it slides are pinned. That can leave one cell's modulus a fifth too high. The moduli are Voigt's averages, an upper bound. Neighbours are counted within 0.4 Å of the sum of their covalent radii but not across four-membered rings, and their means are over the atoms. The mean bond length averages each kind of bond's median. The formation energy is from the elements' crystals and molecules, whose runs had their own cutoff and k-meshes, with no correction. The electrons' responses are plain r²SCAN's. The spectrum is of independent electrons on a finer mesh, with the empty bands raised by HSE06's shift. Tauc's line is fitted where α is 100,000 to 400,000 per cm. The index is at 1550 nm, from that spectrum alone. The index leaves out the defects' absorption, below the Tauc gap or under 0.25 eV in r²SCAN. A nearly gapless cell's index can be a fifth from the others'.", "check_against_measurements": {"summary": "Against measurements on chalcogenide films and glasses, this method's mean error, and its root-mean-square error in a change, were: density 3% low and 4% (32 cases, and 1 with no value); Young's modulus 14% low and 20% (32 cases); index 7% high and 11% (18 cases); dielectric constant κ 4% high and 24% (8 cases, and 2 with no value); Tauc gap 22% low and 29% (27 cases). Over amorphous materials of all sorts, they were 1% high and 2% for 50 bond lengths, and 1% high and 13% for 53 coordination numbers. Between like materials the Tauc gap did no better than predicting no change. There were too few cases to judge dielectric constant κ. No formation energy or thermal conductivity was compared.", "properties": {"density": {"bar": "met", "least_change_taken_as_resolved": "10%"}, "Young's modulus": {"bar": "missed, with an error in a change of 20%, against a bar of 13% and 44% for predicting no change", "least_change_taken_as_resolved": "22%"}, "refractive index": {"bar": "missed, with an error in a change of 11%, against a bar of 3.5% and 22% for predicting no change", "least_change_taken_as_resolved": "13%"}, "mean bond length": {"bar": "missed, with an error in a change of 2.7% among films, against a bar of 2% and 22% for predicting no change", "least_change_taken_as_resolved": "4%"}, "mean coordination number": {"bar": "missed, with an error in a change of 13% (15% among films), against a bar of 10% and 69% for predicting no change", "least_change_taken_as_resolved": "17%"}}, "failed": {"Tauc gap, between like materials": "an error in a change of 29%, against a bar of 9% and 24% for predicting no change"}}, "atoms_in_the_cell": {"As": 30, "Ge": 29, "S": 31, "Se": 13}, "density_g_per_cm3": 3.919, "youngs_modulus_gpa": 26.365, "mean_coordination": 2.796, "mean_bond_length_angstrom": 2.371, "formation_energy_ev_per_atom": -0.114, "static_dielectric_constant": 12.675, "refractive_index": 2.918, "tauc_gap_ev": 1.354, "bulk_modulus_gpa": 18.318, "shear_modulus_gpa": 10.461, "electronic_dielectric_constant": 8.107, "hse06_gap_between_levels_at_gamma_ev": 1.485, "failures": [], "structure_from_the_learned_potential": {"cubic_cell_side_angstrom": 13.815, "positions_angstrom": {"As": [[1.374, 8.774, 8.28], [8.754, 3.627, 5.2], [12.512, 8.769, 2.886], [9.735, 13.074, 1.795], [7.73, 0.721, 8.242], [9.521, 12.294, 5.794], [12.069, 13.154, 2.551], [6.666, 7.408, 6.788], [11.525, 8.507, 6.38], [10.788, 10.192, 0.222], [1.883, 7.063, 9.988], [13.071, 9.899, 5.014], [10.087, 10.378, 7.288], [3.503, 6.814, 5.928], [10.464, 12.539, 13.286], [7.232, 4.382, 8.9], [6.4, 12.889, 1.007], [4.906, 3.566, 6.129], [1.127, 7.492, 6.209], [12.727, 10.947, 1.554], [4.118, 6.37, 9.131], [9.698, 10.655, 2.425], [5.963, 12.634, 12.385], [11.801, 11.101, 9.016], [0.549, 5.047, 9.41], [4.536, 8.306, 7.646], [7.146, 9.111, 5.03], [7.16, 2.853, 6.999], [7.158, 7.635, 3.04], [10.023, 0.266, 7.532]], "Ge": [[8.737, 11.758, 9.762], [11.774, 12.015, 4.783], [8.465, 2.468, 10.19], [2.688, 12.974, 8.649], [10.454, 7.406, 11.295], [3.932, 8.406, 4.08], [2.039, 2.522, 13.61], [1.424, 1.912, 10.424], [6.127, 4.363, 12.597], [8.15, 8.814, 8.201], [7.639, 9.605, 1.63], [0.983, 8.256, 2.082], [12.759, 8.843, 8.593], [8.564, 5.032, 2.337], [2.307, 12.601, 11.849], [0.039, 4.231, 4.828], [2.164, 0.957, 2.749], [7.984, 2.029, 0.774], [5.633, 1.422, 3.385], [9.336, 5.191, 8.054], [3.992, 1.33, 6.417], [10.679, 5.089, 13.744], [4.975, 6.894, 11.371], [1.201, 13.241, 5.587], [10.56, 2.432, 6.436], [0.78, 10.807, 13.733], [5.917, 10.182, 12.893], [12.884, 1.557, 0.526], [13.53, 5.27, 1.956]], "S": [[7.876, 9.184, 13.243], [3.06, 0.949, 11.711], [0.926, 8.61, 13.656], [7.788, 1.485, 3.098], [1.332, 12.744, 3.454], [12.81, 5.807, 13.769], [5.036, 7.327, 2.44], [2.288, 3.549, 9.176], [2.911, 11.637, 13.764], [10.485, 10.523, 10.724], [12.632, 7.55, 10.411], [0.271, 3.084, 1.96], [7.101, 6.158, 11.641], [9.463, 6.628, 0.946], [4.706, 0.577, 1.469], [4.809, 3.46, 3.892], [11.006, 3.685, 8.3], [9.728, 7.292, 8.956], [5.576, 10.693, 1.432], [4.261, 8.853, 12.285], [12.316, 5.764, 3.716], [1.824, 1.557, 5.889], [5.183, 10.129, 4.798], [12.965, 13.055, 6.399], [1.153, 0.452, 0.618], [2.386, 9.66, 3.086], [9.396, 5.676, 5.879], [3.365, 11.54, 10.204], [6.703, 4.042, 0.985], [4.255, 0.733, 8.541], [1.753, 6.177, 2.212]], "Se": [[3.922, 5.228, 12.748], [5.177, 13.635, 5.045], [0.015, 11.947, 11.787], [0.536, 0.121, 9.148], [12.345, 2.299, 4.929], [6.282, 2.298, 11.524], [6.973, 9.988, 9.88], [13.653, 5.627, 7.105], [2.595, 11.7, 6.694], [8.364, 13.002, 11.964], [0.021, 2.908, 12.078], [10.389, 4.812, 11.467], [10.245, 3.213, 1.388]]}}, "structure_relaxed_by_dft": {"cubic_cell_side_angstrom": 13.926, "positions_angstrom": {"As": [[1.354, 8.829, 8.313], [8.911, 3.71, 5.207], [12.536, 8.864, 2.919], [9.756, 13.042, 1.811], [7.817, 0.822, 8.227], [9.685, 12.5, 5.907], [12.115, 13.104, 2.509], [6.514, 6.977, 6.805], [11.496, 8.81, 6.471], [10.752, 10.214, 0.211], [1.818, 7.093, 10.015], [13.125, 10.002, 5.039], [10.208, 10.717, 7.55], [3.316, 6.72, 5.993], [10.611, 12.601, 13.419], [7.292, 4.392, 8.923], [6.555, 13.118, 0.823], [4.979, 3.516, 6.141], [0.998, 7.578, 6.25], [12.756, 10.901, 1.48], [4.044, 6.305, 9.233], [9.656, 10.631, 2.416], [5.566, 12.592, 12.534], [12.044, 11.339, 9.179], [0.465, 5.073, 9.459], [4.498, 8.15, 7.648], [7.16, 8.769, 5.148], [7.291, 2.931, 6.973], [7.078, 7.721, 2.898], [10.148, 0.37, 7.634]], "Ge": [[8.906, 11.9, 10.011], [11.89, 12.14, 4.823], [8.549, 2.496, 10.233], [2.67, 13.09, 8.635], [10.483, 7.54, 11.34], [3.889, 8.314, 4.19], [2.019, 2.535, 13.667], [1.375, 1.917, 10.442], [6.166, 4.412, 12.653], [8.006, 8.739, 8.081], [7.438, 9.89, 1.678], [0.941, 8.291, 2.18], [12.833, 9.043, 8.642], [8.557, 5.241, 2.337], [2.332, 12.698, 11.878], [0.071, 4.308, 5.013], [2.328, 0.908, 2.723], [8.165, 2.141, 0.687], [5.816, 1.435, 3.344], [9.398, 5.292, 8.145], [4.108, 1.247, 6.377], [10.782, 5.198, 13.901], [4.934, 6.949, 11.436], [1.258, 13.317, 5.559], [10.688, 2.54, 6.539], [1.149, 11.034, 0.424], [6.152, 10.206, 12.23], [13.037, 1.441, 0.636], [13.612, 5.228, 2.057]], "S": [[7.792, 9.326, 13.441], [3.044, 0.98, 11.652], [1.069, 8.753, 0.016], [7.976, 1.526, 3.052], [1.336, 12.866, 3.411], [12.925, 5.894, 0.067], [4.956, 7.202, 2.532], [2.172, 3.576, 9.15], [3.582, 12.036, 13.588], [10.675, 10.604, 10.836], [12.647, 7.653, 10.385], [0.369, 3.066, 1.906], [7.079, 6.236, 11.682], [9.539, 6.772, 0.928], [4.848, 0.706, 1.42], [5.018, 3.483, 3.909], [11.089, 3.81, 8.403], [9.711, 7.359, 9.008], [5.805, 11.373, 2.082], [4.331, 8.916, 12.369], [12.354, 5.616, 3.812], [1.936, 1.505, 5.895], [5.256, 9.916, 4.974], [13.141, 13.132, 6.425], [1.27, 0.433, 0.619], [2.306, 9.644, 3.369], [9.428, 5.763, 5.948], [3.271, 11.611, 10.151], [6.797, 4.121, 0.918], [4.314, 0.686, 8.522], [1.691, 6.189, 2.404]], "Se": [[3.933, 5.241, 12.804], [5.277, 13.7, 4.947], [0.173, 11.894, 12.188], [0.519, 0.121, 9.165], [12.632, 2.296, 5.275], [6.372, 2.323, 11.639], [6.922, 10.211, 9.941], [13.602, 5.764, 7.179], [2.649, 11.784, 6.68], [8.568, 13.054, 12.222], [13.905, 2.879, 12.108], [10.469, 4.93, 11.62], [10.377, 3.353, 1.442]]}}, "run_times": ["melt and quench on a learned NEP in LAMMPS, and an anneal on PET-MAD-S 1.6, 6 runs (97 to 103 atoms): 898 to 1,710 s each on 4 vCPUs (AMD EPYC, Intel Xeon).", "r²SCAN+rVV10 relaxation in VASP, 6 runs (97 to 103 atoms): 378 to 1,705 s each on 16 vCPUs (AMD EPYC).", "r²SCAN response to a field in VASP, 4 runs (97 to 103 atoms): 1,575 to 2,744 s each on 16 vCPUs (AMD EPYC).", "r²SCAN+rVV10 force constants in VASP, 4 runs (97 to 103 atoms): 593 to 791 s each on 16 vCPUs (AMD EPYC).", "r²SCAN+rVV10 elastic constants in VASP, 6 runs (97 to 103 atoms): 781 to 1,662 s each on 16 vCPUs (AMD EPYC, Intel Xeon).", "HSE06 levels in VASP, 4 runs (97 to 103 atoms): 140 to 217 s each on 16 vCPUs (AMD EPYC, Intel Xeon).", "r²SCAN optical spectrum in VASP, 4 runs (97 to 103 atoms): 457 to 819 s each on 16 vCPUs (AMD EPYC, Intel Xeon)."]}